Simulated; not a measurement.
{"formula": "Fe2Pd9Au", "space_group": "P4/mmm", "property": "magnetic moments under pressure", "method": {"name": "r²SCAN, from cells of slightly less and more volume with the shape and atoms relaxed, at 0 K", "program": "dft", "known_error": "In our tests of r²SCAN on three strongly magnetic metals, the net moment's fall with pressure was within 12% of the measured one in two of them, but three times too small in YFe₂, and in 29 crystals whose d ln m/d ln V was 1 or more, another meta-GGA found no magnetic order in half, and typically differed by a factor of two in the rest."}, "notes": ["The values leave out spin–orbit coupling.", "The remaining notes are on the crystal's structure and ground state.", "r²SCAN puts the magnetic metals Cr, Fe and Co too low in energy beside many of their compounds, so one that has been made can seem unstable, most of all where that element is among its competing phases.", "r²SCAN can give a metal moments that are too large, or that the real one lacks, and can choose the wrong order."], "structure": {"cell": {"a": 3.905, "c": 11.625}, "sites": [["Fe", "2g", 0, 0, 0.3328], ["Pd", "1c", 0.5, 0.5, 0], ["Pd", "2e", 0, 0.5, 0.5], ["Pd", "2h", 0.5, 0.5, 0.3382], ["Pd", "4i", 0, 0.5, 0.1772], ["Au", "1a", 0, 0, 0]], "relaxed_in": "r²SCAN", "starting_structure": "a calculated one from the Alexandria database"}, "values": {"log_moment_slope_with_log_volume": 0.08, "hydrostatic_bulk_modulus_GPa": 181}, "ground_state": {"method": "r²SCAN", "program": "dft", "energy_above_hull_meV_per_atom": 5, "magnetic_order": "ferromagnetic"}, "notes_on_the_results": {"notes": ["With 2% less and more volume (steps of 0.02 in ln V), and the shape and atoms relaxed, in the same magnetic order, the pressure changes by +3.82 and −3.42 GPa, which is a bulk modulus of 181 GPa. Each 1% of volume changes a by 0.34% and c by 0.33%.", "The integral of the spin density's size, which is 0.90 μB per atom, changes by −0.19% when squeezed and by +0.15% when stretched, so d ln m/d ln V is 0.08. The net moment changes by −0.001 and −0.001 μB per formula unit."]}, "run_times": {"this_property": ["r²SCAN relaxation in a fixed cell, 7 runs (12 atoms, 486 k-points, spin-polarised): from 18 s (1 step) to 41 s (3 steps) on 16 vCPUs (Intel Xeon), summing to 3.4 min."]}}